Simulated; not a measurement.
{"formula": "EuBiO2(NO3)", "space_group": "Cm", "property": "relaxed structure and formation energy", "method": {"name": "r²SCAN", "program": "dft", "known_error": "On oxides and halides in our tests, it missed measured formation enthalpies by 0.07 eV per atom and volumes by 1% on average. Its competing phases and elements may have used any of our builds. Put on one zero, their energies agreed within 0.13 meV per atom in nine of ten, but about one magnetic run in fifty ended in another state."}, "notes": ["A learned potential took the relaxation's first steps, and DFT finished it. No distortion of lower symmetry was looked for, except any that an order of spins or orbitals brings, so the crystal may be unstable against one.", "The values with spin–orbit coupling rest on a further run, with no atom moved and the spins started along c. All the others leave it out. In our tests on four compounds of Pb, formation energies lay 0.12 eV per atom below measured enthalpies on average without the coupling, and 0.03 below with it.", "The hull is built from a list of measured and predicted phases of these elements, in the same method. Most of those were relaxed by a learned potential and then loosely by DFT, which in a few left the potential's cell as it was.", "Without spin–orbit coupling, which lowers free atoms of Tl, Pb, Bi and Po, the cohesive energy is too high.", "A label such as N1 counts that element's sites, in the structure's order.", "Our list of phases has no other structure of this formula, so none was compared.", "r²SCAN can make the volume of a compound of divalent Eu 5% too small.", "r²SCAN can choose the wrong magnetic order in a metal."], "caution": "Some of these results are doubtful; see the notes after them.", "values": {"formation_energy_eV_per_atom": -1.508, "energy_above_hull_meV_per_atom": 34, "cohesive_energy_eV_per_atom": 4.44, "band_gap_eV": 0.0, "states_at_fermi_level_per_eV_per_atom": 0.52, "unenhanced_sommerfeld_coefficient_mJ_per_K2_per_mol_of_atoms": 1.22, "density_g_per_cm3": 6.72, "volume_Å3_per_atom": 14.04, "magnetic_order": "ferromagnetic", "kind_of_order_is_decided_in_this_method": false, "net_moment_μB_per_formula_unit": 7.0, "formation_energy_with_spin_orbit_eV_per_atom": -1.46, "band_gap_with_spin_orbit_eV": 0.0, "states_at_fermi_level_with_spin_orbit_per_eV_per_atom": 0.6, "dimensions_of_bonding": 3, "is_polar": true, "nearest_neighbours_Å": {"N–O": 1.26, "Bi–O": 2.2, "Eu–O": 2.42}, "neighbours": {"Eu": "8 O at 2.42 to 2.79 Å [2 more O at 3.45 to 3.49 Å]", "Bi": "5 O (1 at 2.20, 3 at 2.21 and 1 at 2.88 Å) [1 more O at 3.08 Å]", "N1 and N2": "3 O at 1.26 to 1.28 Å", "O1 and O2": "1 N at 1.27 to 1.28 Å and 2 Eu at 2.67 to 2.79 Å", "O3": "1 N at 1.27 Å and 1 Eu at 2.57 Å", "O4 and O5": "2 Bi at 2.20 to 2.21 Å and 2 Eu at 2.42 to 2.48 Å", "O6": "1 N at 1.26 Å, 1 Eu at 2.63 Å and 1 Bi at 2.88 Å"}, "shortest_distances_of_other_pairs_Å": {"Bi–Bi": 3.5, "Eu–Bi": 3.7, "Eu–Eu": 3.89}, "lowest_mixture_of_other_formulas": [{"formula": "Eu(NO3)2", "space_group": "Pa-3", "share_of_atoms": 0.346, "formation_energy_eV_per_atom": -1.139, "structure_is_by_analogy": true}, {"formula": "Eu3BiO7", "space_group": "P-1", "share_of_atoms": 0.317, "formation_energy_eV_per_atom": -2.528, "structure_is_by_analogy": true}, {"formula": "Bi5O7(NO3)", "space_group": "P2_1/c", "share_of_atoms": 0.308, "formation_energy_eV_per_atom": -1.12, "structure_is_from": "the Materials Project"}, {"formula": "N2", "space_group": "Pa-3", "share_of_atoms": 0.029, "formation_energy_eV_per_atom": -0.016, "structure_is_from": "the Materials Project"}], "energy_above_that_mixture_meV_per_atom": 34}, "structure": {"cell": {"a": 5.626, "b": 14.029, "c": 5.694, "beta": 90.39}, "sites": [["Eu", "4b", 0, 0.1544, 0], ["Bi", "4b", 0.0016, 0.3242, 0.4961], ["N", "2a", 0.485, 0, 0.0237], ["N", "2a", 0.9837, 0, 0.5203], ["O", "2a", 0.0587, 0, 0.7332], ["O", "2a", 0.2861, 0, 0.1293], ["O", "4b", 0.084, 0.421, 0.9756], ["O", "4b", 0.2494, 0.2478, 0.7329], ["O", "4b", 0.2482, 0.2481, 0.2597], ["O", "4b", 0.4456, 0.4214, 0.4191]], "relaxed_in": "r²SCAN", "before_relaxation": {"source": "a guess, made by putting other elements into another crystal's structure, and relaxing or resizing it with learned potentials", "space_group": "Cm", "cell": {"a": 5.603, "b": 13.923, "c": 5.696, "beta": 90.02}, "sites": [["Eu", "4b", 0, 0.1562, 0], ["Bi", "4b", 0.0067, 0.3253, 0.4969], ["N", "2a", 0.4722, 0, 0.0372], ["N", "2a", 0.976, 0, 0.5275], ["O", "2a", 0.0257, 0, 0.7485], ["O", "2a", 0.2658, 0, 0.1322], ["O", "4b", 0.0729, 0.4199, 0.9937], ["O", "4b", 0.2511, 0.2492, 0.7374], ["O", "4b", 0.2531, 0.2476, 0.2595], ["O", "4b", 0.4385, 0.4198, 0.4254]]}}, "notes_on_the_results": {"notes": ["The states at the Fermi level are averaged over about 0.1 eV. Its bands overlap so little that this average may be what gives it most of them, so they and the Sommerfeld coefficient are only rough.", "Through its 8 O, Eu shares edges with 3 Eu and 3 Bi, and corners with 3 Bi and 4 N. Through its 5 O, Bi shares edges with 3 Eu and 2 Bi, and corners with 3 Eu and 1 N. Through its 3 O, N1 shares corners with 4 Eu. Through its 3 O, N2 shares corners with 4 Eu and 2 Bi.", "The formation energy is relative to distorted bcc Eu (antiferromagnetic in r²SCAN), rhombohedral Bi, N₂ molecules and O₂ molecules.", "The magnetic order is undecided, since the lowest states are too close to rank with confidence.", "Any gap is under 0.05 eV, as the valence and conduction bands touch or nearly do. They are at most 0.04 eV apart. r²SCAN puts europium's filled 4f states too high, which often closes a gap, and then makes its magnetic order unreliable. In that functional the crystal's electrons nearly fill whole bands, so the real one may well be a semiconductor."]}, "run_times": {"relaxation_and_ground_state": ["The learned potential PET-OMat, first guess at the structure, which DFT may not use (16 atoms): 17 s on 4 vCPUs (Intel Xeon).", "r²SCAN single point (16 atoms, 36 k-points, spin-polarised): 35 s on 4 vCPUs (Intel Xeon).", "r²SCAN single point, 21 runs (spin-polarised): from 15 s (16 atoms, 90 k-points, light settings) to 9.2 min (64 atoms, 120 k-points) on 16 vCPUs (Intel Xeon), summing to 31 min.", "r²SCAN relaxation, 2 runs (spin-polarised, 7 steps): 71 s (16 atoms, 160 k-points) and 7.3 min (64 atoms, 48 k-points) on 16 vCPUs (Intel Xeon).", "r²SCAN single point with band energies, 2 runs (16 atoms, 480 k-points, spin-polarised): 76 s (bands at 38 k-points) and 2.4 min (bands at 305 k-points) on 16 vCPUs (Intel Xeon).", "r²SCAN single point with density of states (16 atoms, 90 k-points, 720-point k-mesh for the density of states, spin-polarised): 2.0 min on 16 vCPUs (Intel Xeon).", "r²SCAN+SOC single point with density of states (16 atoms, 90 k-points, 720-point k-mesh for the density of states): 12 min on 16 vCPUs (Intel Xeon).", "Together these used 15 vCPU-hours."]}}